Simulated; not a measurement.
{"title": "Electromigration barriers: the Si vacancy on Ni2Si(101)", "crystal": {"formula": "Ni2Si", "structure": "δ phase", "space group": "Pnma (62)", "r²SCAN conventional cell's edges in Å, and its angles": [4.932, 3.698, 7.009, 90.0, 90.0, 90.0]}, "face": "An ideal cut, bare and relaxed, with no search for a reconstruction or segregation. It has Ni and Si outermost. Of this plane's 10 ideal cuts it's the lowest in r²SCAN, at the exact composition. Those cuts are all between whole layers. A face with only part of its top layer wasn't among them, and can be lower.", "method": "Plane-wave PAW DFT, in a periodic slab of 112 atoms, 8.6 Å thick, with its lowest layers held, about 15 Å of vacuum and a dipole correction, at the perfect crystal's lattice at 0 K, with no spin–orbit coupling or zero-point energy. The learned potential PET-MAD proposed the starting structures, and gives none of the values. Structures and vibrations are r²SCAN's, without spin, with 0.25 eV of Gaussian smearing and k-points about 0.21 Å⁻¹ apart. Energies are single points on an interpolated mesh that is twice as fine, extrapolated from 0.15 eV of smearing to none, each with a search for lower electronic and magnetic states at 0.28 Å⁻¹. PBEsol and RPBE take those structures, scaled to their own volumes of the crystal. The smooth cutoff's middle is 480 eV in r²SCAN and 360 eV in the others. The vibrations of the saddle of hop 2, the saddle of hop 4, the saddle of hop 6, the saddle of hop 11, the saddle of hop 12 and the saddle of hop 13 were run separately, in 110 minutes on an H100, and aren't among its listed runs.", "lab_check": "This method missed its lab check. The main method differed from 11 measured barriers of a metal's own adatom, on faces of Al, Cu, Ir, Rh and W, by 22% on average (9 too high), and gave no value for 1 more. Our limit for passing is 20%. Vacancies, formation energies and compounds' faces are unchecked.", "our_tests": "In r²SCAN, on pure metals, larger slabs moved 47 defects' easiest barriers on average by 5% of their mean size (0.29 eV at most, and 8 by over 10%), their formation energies by 10% (0.22 eV, and 22), and 39 activation energies by 4% (0.28 eV, and 7). Denser k-points moved barriers and activation energies by under 1% on average, and δD's prefactor by up to twofold. Compounds' faces weren't tested so. A search can miss a lower form or route. ", "about": "As this defect travels it carries 1 Si atom the other way. A migration barrier is the highest saddle of the lowest route found on which the defect advances without end, over the lowest form that has the same atoms, which needn't lie on that route. How much it carries depends on its number too, so the activation energy adds its formation energy, with atoms taken from or given to the bulk. That is an effective energy at 300 °C, with the chemical potentials that the bulk's single defects set at the exact composition. δD is its number per area in equilibrium, with its vibrations' entropy, times its diffusion coefficient and an atom's volume, on a terrace with no steps or thermal expansion. Neither δD nor the activation energy is given where it forms for under 0.15 eV in this slab, since a face with so cheap a defect wouldn't stay as it was cut. Rates are from classical harmonic transition-state theory, with the forms in equilibrium with each other, and are poor for barriers under about 0.15 eV. All methods use r²SCAN's vibrations of all the free atoms, in which any mode under 0.7 THz counts as that, but for a saddle's unstable one. Diffusion is that of a walk on the listed hops. A hop with no prefactor of its own takes that of r²SCAN's limiting one, and a form with no vibrations of its own takes the entropy of r²SCAN's lowest. The walk's count of parallel paths can be threefold off. The temperatures stand for a working chip, an accelerated test and the hottest step in making its wiring, at zero pressure. The current's force isn't calculated here. Lengths are in Å, volumes in Å³, charges in e and moments in μB. Bader charges are rough, and are left out where the program found their basins unstable.", "search": {"about": "The potential tried hops of near atoms of either element into an empty site, and of two in a chain where one alone fell back. The defect had to stay within about 5 Å across, with at most three further misplaced atoms or empty sites, and no deeper than 1.6 Å. It sought no saddle over 7 eV. r²SCAN screened the likely hops by single points, and refined the lowest routes by climbing-image elastic bands.", "on the potential": {"forms": 47, "elastic bands": 524}, "in r²SCAN": {"single points": 42, "relaxations": 12, "elastic bands": 14}}, "effective formation energy of its lowest form, eV": {"r²SCAN": 0.9, "RPBE": 0.7}, "supercell": [[7.3951, -8.5699, 0.0], [7.3951, 8.5699, 0.0], [0.0, 0.0, 24.0]], "top layers of the clean face, in r²SCAN": {"Si": {"mean Bader charge": 0.42}, "Ni": {"mean Bader charge": -0.27}}, "forms, with energies over each method's lowest": [{"form": 1, "energy, eV": {"r²SCAN": 0.0, "PBEsol": 0.0, "RPBE": 0.0}, "in r²SCAN": {"parts": [{"part": "Si vacancy", "site's depth under the top": 0.0, "neighbours": {"Ni": "2 at 2.13, 1 at 2.17, 1 at 2.47, 2 at 2.58"}, "neighbours in the perfect cell": {"Ni": "2 at 2.26, 1 at 2.29, 1 at 2.32, 2 at 2.46"}, "neighbours' mean Bader charges": {"Ni": -0.25}}], "structure": {"elements, in order": "Si16Ni32Si19Ni44", "positions": [[8.3195, -1.643, 7.2012], [10.1683, -4.1451, 7.9713], [2.7732, 1.4509, 8.8938], [8.3195, -1.5071, 10.3119], [12.0171, -1.643, 7.2012], [6.4708, 4.4248, 7.9713], [6.4708, 1.4509, 8.8938], [12.0171, -1.5071, 10.3119], [8.3195, 6.9269, 7.2012], [10.1683, 4.4248, 7.9713], [10.1683, 1.4509, 8.8938], [8.3195, 7.0628, 10.3119], [4.622, -1.643, 7.2012], [6.4708, -4.1451, 7.9713], [6.4708, -7.119, 8.8938], [4.622, -1.5071, 10.3119], [2.7732, 2.6689, 6.5], [8.3195, -3.9543, 6.5844], [2.7732, 0.0898, 6.9267], [8.3195, -5.8779, 8.2459], [10.1683, -1.8338, 8.5882], [0.9244, 0.1129, 8.6726], [8.3195, -3.4849, 9.156], [10.1683, -5.1411, 10.0498], [6.4708, 2.6689, 6.5], [4.622, 4.6156, 6.5844], [6.4708, 0.0898, 6.9267], [4.622, 2.692, 8.2459], [6.4708, 6.7361, 8.5882], [4.622, 0.1129, 8.6726], [4.622, 5.085, 9.156], [6.4708, 3.4288, 10.0498], [10.1683, 2.6689, 6.5], [8.3195, 4.6156, 6.5844], [10.1683, 0.0898, 6.9267], [8.3195, 2.692, 8.2459], [2.7732, -1.8338, 8.5882], [8.3195, 0.1129, 8.6726], [8.3195, 5.085, 9.156], [10.1683, 3.4288, 10.0498], [6.4708, -5.901, 6.5], [4.622, -3.9543, 6.5844], [13.8659, 0.0898, 6.9267], [12.0171, 2.692, 8.2459], [6.4708, -1.8338, 8.5882], [12.0171, 0.1129, 8.6726], [4.622, -3.4849, 9.156], [6.4708, -5.1411, 10.0498], [8.3195, -4.4764, 11.2435], [2.7489, 1.5623, 12.028], [10.17, -1.4879, 13.1663], [8.3194, -4.4756, 14.6083], [4.6165, 4.0956, 11.2379], [6.4655, 1.5748, 11.9794], [6.4783, 7.0756, 13.1291], [4.6308, 4.2051, 14.6267], [4.5231, 1.1383, 15.1082], [8.3196, 4.0805, 11.2271], [10.1737, 1.5748, 11.9796], [2.7658, -1.4944, 13.1289], [8.3195, 4.131, 14.644], [8.3195, 1.2047, 15.1289], [4.6275, -4.4744, 11.2379], [6.4951, -7.0081, 12.0285], [6.4691, -1.4878, 13.1662], [4.613, -4.3649, 14.6263], [12.1162, 1.1382, 15.1081], [10.1677, -0.1499, 10.5072], [8.3194, -6.793, 10.6055], [10.1667, -2.6983, 11.0644], [8.3196, -0.1903, 12.2398], [10.1526, -4.6927, 12.621], [8.3196, -2.8592, 12.8458], [8.3197, -6.3378, 13.2453], [2.6383, 0.5643, 14.0253], [10.1414, -3.1486, 14.6409], [8.3194, -1.0476, 14.5772], [2.8728, 2.8436, 14.8444], [13.8641, -0.1464, 10.5157], [4.6065, 1.7703, 10.5933], [6.468, 5.8681, 11.0519], [12.01, -0.197, 12.2418], [6.4649, 3.8812, 12.62], [12.0145, -2.8615, 12.8348], [4.6211, 2.2861, 13.1148], [6.4422, 0.5867, 14.0185], [6.4921, 5.4188, 14.6323], [12.0639, -1.0912, 14.5728], [6.4512, 2.8209, 14.8878], [2.7749, -0.1464, 10.5158], [8.3196, 1.7703, 10.5843], [2.776, -2.7018, 11.0519], [0.9243, -0.1862, 12.2378], [10.1743, 3.8812, 12.62], [8.3196, 5.6568, 12.8142], [8.3196, 2.2823, 13.1139], [10.1969, 0.5866, 14.0187], [2.7519, -3.1511, 14.6323], [8.3199, 7.3577, 14.5121], [10.1877, 2.821, 14.8878], [6.4714, -0.1499, 10.5072], [12.0327, 1.7702, 10.5934], [6.4723, -2.6984, 11.0644], [4.6291, -0.1968, 12.2417], [6.4865, -4.6929, 12.6208], [4.6246, -2.8614, 12.8346], [12.018, 2.286, 13.1148], [14.0014, 0.5642, 14.0259], [6.4975, -3.1484, 14.6407], [4.5752, -1.0912, 14.5727], [6.3711, -5.7263, 14.8441]]}}}, {"form": 2, "energy, eV": {"r²SCAN": 0.41, "PBEsol": 0.53, "RPBE": 0.41}, "in r²SCAN": {"parts": [{"part": "Ni vacancy", "site's depth under the top": 0.5}, {"part": "Ni on Si's site", "site's depth under the top": 0.0, "moment": 0.84}], "the parts' distances from each other, from an antisite's lattice site": [2.32]}}, {"form": 3, "energy, eV": {"r²SCAN": 0.63, "PBEsol": 0.79, "RPBE": 0.67}, "in r²SCAN": {"parts": [{"part": "Ni vacancy", "site's depth under the top": 0.5}, {"part": "Ni on Si's site", "site's depth under the top": 0.0, "moment": 0.98}], "the parts' distances from each other, from an antisite's lattice site": [4.36]}}, {"form": 4, "energy, eV": {"PBEsol": 0.89, "RPBE": 0.81}, "in r²SCAN": {"parts": [{"part": "Si vacancy", "site's depth under the top": 0.0}, {"part": "Si vacancy", "site's depth under the top": 0.0}, {"part": "Si adatom", "height over the top": 0.51, "straight beneath": "Si, 2.6 down", "neighbours": {"Ni": "2 at 2.18, 1 at 2.26, 1 at 2.28", "Si": "1 at 2.67"}}], "the parts' distances from each other": [3.7, 2.9, 2.9]}}, {"form": 5, "energy, eV": {"r²SCAN": 0.99, "PBEsol": 1.02, "RPBE": 0.99}, "in r²SCAN": {"parts": [{"part": "Ni vacancy", "site's depth under the top": 0.5}, {"part": "Ni on Si's site", "site's depth under the top": 0.5, "moment": 0.58}], "the parts' distances from each other, from an antisite's lattice site": [2.24]}}, {"form": 6, "energy, eV": {"r²SCAN": 1.03, "PBEsol": 1.02, "RPBE": 0.93}, "in r²SCAN": {"parts": [{"part": "Si vacancy", "site's depth under the top": 0.0}, {"part": "Si on Ni's site", "site's depth under the top": 1.1}, {"part": "Ni on Si's site", "site's depth under the top": 0.0, "moment": 0.65}], "the parts' distances from each other, from an antisite's lattice site": [2.26, 3.7, 2.26], "other atoms far off any site, with that distance": [["Si", 0.92], ["Ni", 0.62]]}}, {"form": 7, "energy, eV": {"r²SCAN": 1.08, "PBEsol": 1.1, "RPBE": 1.09}, "in r²SCAN": {"parts": [{"part": "Si vacancy", "site's depth under the top": 0.0}, {"part": "Si on Ni's site", "site's depth under the top": 0.5}, {"part": "Ni on Si's site", "site's depth under the top": 0.0, "moment": 0.96}], "the parts' distances from each other, from an antisite's lattice site": [2.32, 3.7, 4.36]}}, {"form": 8, "energy, eV": {"r²SCAN": 1.22, "PBEsol": 1.15, "RPBE": 1.14}, "in r²SCAN": {"parts": [{"part": "Si vacancy", "site's depth under the top": 0.0}, {"part": "Si on Ni's site", "site's depth under the top": 0.5}, {"part": "Ni on Si's site", "site's depth under the top": 0.0, "moment": 0.64}], "the parts' distances from each other, from an antisite's lattice site": [4.36, 3.7, 2.32]}}, {"form": 9, "energy, eV": {"r²SCAN": 1.23, "PBEsol": 1.31, "RPBE": 1.19}, "in r²SCAN": {"parts": [{"part": "Si vacancy", "site's depth under the top": 0.0}, {"part": "Ni vacancy", "site's depth under the top": 0.5}, {"part": "Ni on Si's site", "site's depth under the top": 0.0}, {"part": "Si adatom", "height over the top": 0.46, "straight beneath": "Si, 2.5 down", "neighbours": {"Ni": "3 at 2.23, 1 at 2.26", "Si": "1 at 2.54"}}], "the parts' distances from each other, from an antisite's lattice site": [2.32, 3.7, 2.97, 4.36, 2.2, 2.83], "other atoms far off any site, with that distance": [["Ni", 1.26], ["Ni", 1.05], ["Si", 0.61]]}}, {"form": 10, "energy, eV": {"r²SCAN": 1.31, "PBEsol": 1.25, "RPBE": 1.28}, "in r²SCAN": {"parts": [{"part": "Si vacancy", "site's depth under the top": 0.0}, {"part": "Si on Ni's site", "site's depth under the top": 0.5}, {"part": "Ni on Si's site", "site's depth under the top": 0.0}], "the parts' distances from each other, from an antisite's lattice site": [4.36, 3.7, 2.32], "other atoms far off any site, with that distance": [["Ni", 1.11], ["Ni", 1.09]]}}, {"form": 11, "energy, eV": {"r²SCAN": 1.37, "PBEsol": 1.41, "RPBE": 1.26}, "in r²SCAN": {"parts": [{"part": "Si vacancy", "site's depth under the top": 0.0}, {"part": "Ni vacancy", "site's depth under the top": 0.5}, {"part": "Ni on Si's site", "site's depth under the top": 0.0}, {"part": "Si adatom", "height over the top": 0.23, "straight beneath": "no atom", "neighbours": {"Ni": "2 at 2.24, 1 at 2.26, 1 at 2.34", "Si": "1 at 2.57"}}], "the parts' distances from each other, from an antisite's lattice site": [4.36, 3.7, 3.11, 2.32, 1.61, 2.53]}}, {"form": 12, "energy, eV": {"r²SCAN": 1.44, "PBEsol": 1.49, "RPBE": 1.37}, "in r²SCAN": {"parts": [{"part": "Ni vacancy", "site's depth under the top": 0.2}, {"part": "Si on Ni's site", "site's depth under the top": 0.5}, {"part": "Ni on Si's site", "site's depth under the top": 0.5}, {"part": "Ni on Si's site", "site's depth under the top": 0.5}], "the parts' distances from each other, from an antisite's lattice site": [2.6, 2.29, 2.29, 2.24, 2.24, 3.7]}}], "hops, with energies likewise": [{"hop": 1, "from form": 6, "to form": 2, "moves": ["Ni goes 1.87 Å, from Ni's site to Ni's site", "Si goes 1.43 Å, from off the sites to Si's site"], "saddle, eV": {"r²SCAN": 1.04, "PBEsol": 1.03, "RPBE": 0.96}}, {"hop": 2, "from form": 5, "to form": 1, "moves": ["Si goes 2.53 Å, from Si's site to Si's site", "Ni goes 2.23 Å, from Si's site to Ni's site"], "saddle, eV": {"r²SCAN": 1.34, "PBEsol": 1.32, "RPBE": 1.29}, "r²SCAN Vineyard prefactor from form 1, THz": 680.0}, {"hop": 3, "from form": 3, "to form": 1, "moves": ["Ni goes 2.49 Å, from Ni's site to Ni's site", "Ni goes 2.31 Å, from Si's site to Ni's site"], "saddle, eV": {"r²SCAN": 1.26, "PBEsol": 1.43, "RPBE": 1.31}}, {"hop": 4, "from form": 9, "to form": 4, "moves": ["Ni goes 1.66 Å, from off the sites to Ni's site", "Ni goes 1.28 Å, from off the sites to Ni's site"], "saddle, eV": {"r²SCAN": 1.41, "PBEsol": 1.48, "RPBE": 1.3}, "r²SCAN Vineyard prefactor from form 1, THz": 4.8}, {"hop": 5, "from form": 7, "to form": 3, "moves": ["Si goes 2.71 Å, from Ni's site to Si's site"], "saddle, eV": {"r²SCAN": 1.35, "PBEsol": 1.39, "RPBE": 1.28}}, {"hop": 6, "from form": 11, "to form": 9, "moves": ["Ni goes 1.18 Å, from Ni's site to off the sites", "Ni goes 1.07 Å, from Si's site to off the sites"], "saddle, eV": {"r²SCAN": 1.45, "PBEsol": 1.48, "RPBE": 1.35}, "r²SCAN Vineyard prefactor from form 1, THz": 1.8}, {"hop": 7, "from form": 10, "to form": 8, "moves": ["Ni goes 1.26 Å, from off the sites to Si's site", "Ni goes 1.1 Å, from off the sites to Ni's site"], "saddle, eV": {"r²SCAN": 1.44, "PBEsol": 1.38, "RPBE": 1.37}}, {"hop": 8, "from form": 8, "to form": 11, "moves": ["Si goes 1.5 Å, from Ni's site to off the sites"], "saddle, eV": {"r²SCAN": 1.49, "PBEsol": 1.45, "RPBE": 1.37}, "r²SCAN Vineyard prefactor from form 1, THz": 8.2}, {"hop": 9, "from form": 7, "to form": 10, "moves": ["Ni goes 1.25 Å, from Si's site to off the sites", "Ni goes 0.95 Å, from Ni's site to off the sites"], "saddle, eV": {"r²SCAN": 1.47, "PBEsol": 1.47, "RPBE": 1.48}}, {"hop": 10, "from form": 1, "to form": 1, "moves": ["Si goes 3.5 Å, from Si's site to Si's site"], "saddle, eV": {"r²SCAN": 1.6, "PBEsol": 1.66, "RPBE": 1.42}, "r²SCAN Vineyard prefactor from form 1, THz": 14.0}, {"hop": 11, "from form": 4, "to form": 6, "moves": ["Ni goes 2.32 Å, from Ni's site to Si's site", "Si goes 1.97 Å"], "saddle, eV": {"r²SCAN": 1.57, "PBEsol": 1.6, "RPBE": 1.5}, "r²SCAN Vineyard prefactor from form 1, THz": 14.0}, {"hop": 12, "from form": 4, "to form": 1, "moves": ["Si goes 2.81 Å, from off the sites to Si's site"], "saddle, eV": {"r²SCAN": 1.6, "PBEsol": 1.65, "RPBE": 1.44}, "r²SCAN Vineyard prefactor from form 1, THz": 9.7, "note": "To within 0.15 Å, its saddle is also that of this hop in another orientation, and they share its rate in the diffusion."}, {"hop": 13, "from form": 5, "to form": 12, "moves": ["Si goes 2.22 Å, from Si's site to Ni's site", "Ni goes 1.6 Å, from Ni's site to Si's site", "Ni swings aside and back"], "saddle, eV": {"r²SCAN": 1.64, "PBEsol": 1.62, "RPBE": 1.6}, "r²SCAN Vineyard prefactor from form 1, THz": 520.0}], "directions": {"along [010]": {"the hops in one period of r²SCAN's route, each in some orientation and sense": [8, 6, 4, 4, 6, 8, 7, 9, 5, 3, 3, 5, 9, 7], "limiting hop": {"r²SCAN": 8, "PBEsol": 4, "RPBE": 10}, "migration barrier, eV": {"r²SCAN": 1.49, "PBEsol": 1.48, "RPBE": 1.42, "spread": "0.08 eV, or 5% of their mean size"}, "activation energy, with its formation, eV": {"r²SCAN": 2.39, "PBEsol": 2.34, "RPBE": 2.12, "spread": "0.27 eV, or 12% of their mean size"}, "rates": {"r²SCAN unstable mode, i THz": 2.9, "r²SCAN Vineyard prefactor from form 1, in the fixed cell, THz": 8.2, "prefactor in a method with another limiting hop or lowest form, from r²SCAN's vibrations of those, as used, THz": {"PBEsol": 4.8, "RPBE": 14.0}, "log10 of the passages over one such saddle each way, per second, over the number of defects in the lowest form": {"100 °C": {"r²SCAN": -7.2, "PBEsol": -7.3, "RPBE": -6.0, "spread": 1.3}, "300 °C": {"r²SCAN": -0.2, "PBEsol": -0.3, "RPBE": 0.7, "spread": 1.0}, "400 °C": {"r²SCAN": 1.7, "PBEsol": 1.6, "RPBE": 2.5, "spread": 0.9}}}, "log10 of the defect's own diffusion coefficient at 300 °C, in cm²/s": {"r²SCAN": -14.7, "PBEsol": -14.6, "RPBE": -13.9}, "log10 of δD, in cm³/s": {"100 °C": {"r²SCAN": -42.2, "PBEsol": -41.6, "RPBE": -38.0, "spread": 4.2}, "300 °C": {"r²SCAN": -30.4, "PBEsol": -30.0, "RPBE": -27.9, "spread": 2.5}, "400 °C": {"r²SCAN": -27.1, "PBEsol": -26.7, "RPBE": -25.0, "spread": 2.1}}, "limiting saddle, in r²SCAN": {"moving atoms": [{"element": "Si", "off the straight line": 0.06, "neighbours": {"Ni": "1 at 2.22, 1 at 2.26, 1 at 2.29, 1 at 2.81", "Si": "1 at 2.48"}, "Bader charge": 0.41}], "structure": {"elements, in order": "Si16Ni32Si19Ni44", "positions": [[8.3195, -1.643, 7.2012], [10.1683, -4.1451, 7.9713], [2.7732, 1.4509, 8.8938], [8.3195, -1.5071, 10.3119], [12.0171, -1.643, 7.2012], [6.4708, 4.4248, 7.9713], [6.4708, 1.4509, 8.8938], [12.0171, -1.5071, 10.3119], [8.3195, 6.9269, 7.2012], [10.1683, 4.4248, 7.9713], [10.1683, 1.4509, 8.8938], [8.3195, 7.0628, 10.3119], [4.622, -1.643, 7.2012], [6.4708, -4.1451, 7.9713], [6.4708, -7.119, 8.8938], [4.622, -1.5071, 10.3119], [2.7732, 2.6689, 6.5], [8.3195, -3.9543, 6.5844], [2.7732, 0.0898, 6.9267], [8.3195, -5.8779, 8.2459], [10.1683, -1.8338, 8.5882], [0.9244, 0.1129, 8.6726], [8.3195, -3.4849, 9.156], [10.1683, -5.1411, 10.0498], [6.4708, 2.6689, 6.5], [4.622, 4.6156, 6.5844], [6.4708, 0.0898, 6.9267], [4.622, 2.692, 8.2459], [6.4708, 6.7361, 8.5882], [4.622, 0.1129, 8.6726], [4.622, 5.085, 9.156], [6.4708, 3.4288, 10.0498], [10.1683, 2.6689, 6.5], [8.3195, 4.6156, 6.5844], [10.1683, 0.0898, 6.9267], [8.3195, 2.692, 8.2459], [2.7732, -1.8338, 8.5882], [8.3195, 0.1129, 8.6726], [8.3195, 5.085, 9.156], [10.1683, 3.4288, 10.0498], [6.4708, -5.901, 6.5], [4.622, -3.9543, 6.5844], [13.8659, 0.0898, 6.9267], [12.0171, 2.692, 8.2459], [6.4708, -1.8338, 8.5882], [12.0171, 0.1129, 8.6726], [4.622, -3.4849, 9.156], [6.4708, -5.1411, 10.0498], [8.3163, -4.4869, 11.2504], [2.7895, 1.6207, 12.0185], [10.1324, -1.4908, 13.1922], [8.2934, -4.5395, 14.7241], [4.6298, 4.08, 11.2414], [6.4703, 1.5819, 11.9947], [6.4149, 7.1167, 13.0538], [4.6253, 4.1573, 14.6157], [1.7748, -0.9377, 15.0086], [8.3159, 4.1262, 11.2365], [10.1579, 1.5754, 11.9742], [2.871, -1.4359, 12.8422], [8.3008, 4.1849, 14.4704], [8.2093, 1.1703, 15.1217], [4.6159, -4.5109, 11.2207], [6.452, -6.9539, 11.9908], [6.4695, -1.5057, 13.1824], [4.5618, -4.2928, 14.656], [12.0406, 1.1639, 15.1065], [10.1621, -0.1495, 10.4997], [8.3272, -6.8154, 10.6012], [10.1531, -2.6853, 11.064], [8.318, -0.2062, 12.2411], [10.1883, -4.6571, 12.598], [8.3122, -2.9071, 12.8841], [8.2991, -6.2412, 13.0947], [2.7904, 2.8308, 14.7441], [10.1276, -3.1779, 14.6498], [8.2699, -1.0646, 14.5825], [3.0702, 0.6044, 13.9869], [13.8736, -0.1534, 10.5562], [4.6165, 1.7708, 10.5874], [6.4616, 5.8562, 11.026], [11.9595, -0.1599, 12.2438], [6.5119, 3.9238, 12.6114], [11.9856, -2.8553, 12.8222], [4.6705, 2.3248, 13.1596], [6.3321, 0.587, 14.012], [6.4289, 5.47, 14.5829], [11.9979, -1.0777, 14.5589], [6.5454, 2.8657, 14.8301], [2.7747, -0.1636, 10.5654], [8.3147, 1.7766, 10.5832], [2.7707, -2.7595, 10.9644], [0.9476, -0.1647, 12.3634], [10.1205, 3.9335, 12.6292], [8.3096, 5.8662, 12.7958], [8.3228, 2.2608, 13.1045], [10.1292, 0.6103, 14.0366], [2.6663, -3.0017, 14.5861], [8.4394, 9.7249, 15.1628], [10.1557, 2.8868, 14.8717], [6.4826, -0.1438, 10.4971], [12.0155, 1.7666, 10.5795], [6.4902, -2.6899, 11.0569], [4.7174, -0.1482, 12.2375], [6.4483, -4.6657, 12.6205], [4.6336, -2.9064, 12.7716], [11.9681, 2.3367, 13.1088], [13.8714, 0.5711, 13.9605], [6.4957, -3.1793, 14.6506], [4.525, -1.2581, 14.5081], [6.3343, -5.7448, 14.8408]]}}}, "across [010]": "The search found no route that advances without end."}, "for reference, copper's vacancy on (111), calculated alike": {"migration barrier, eV": {"r²SCAN": 0.74, "PBEsol": 0.75, "RPBE": 0.63}, "activation energy, with its formation, eV": {"r²SCAN": 1.61, "PBEsol": 1.68, "RPBE": 1.35}}, "doubts": ["Some of these results are doubtful; see the notes after them."], "notes_on_the_results": {"doubts": ["Some of its structures, but not all, have moments on the slab's held underside, and their magnetism lowers them by up to 0.13 eV in r²SCAN. So that much of its energies' differences may not be the defect's own.", "The search found other magnetic states, lower by up to 0.13 eV in r²SCAN. Their energies are used, but their structures weren't relaxed again. r²SCAN tends to overstate metals' magnetism."]}, "run_times": ["r²SCAN relaxation of the crystal, and its stresses in each functional, in the DFT code (12 atoms): 153 s on 16 vCPUs (AMD EPYC).", "r²SCAN relaxation of the clean face in the DFT code (28 atoms): 26 s on 16 vCPUs (AMD EPYC).", "r²SCAN relaxation (112 atoms): 67 s on 16 vCPUs (Intel Xeon).", "r²SCAN single point, with a search for lower electronic states, in the DFT code, 17 runs (111 to 112 atoms): 1,063 to 2,877 s each on 16 vCPUs (AMD EPYC, Intel Xeon, Intel Xeon 6975P-C).", "PBEsol single point, with a search for lower electronic states, in the DFT code, 7 runs (111 to 112 atoms): 17 to 18 s each on one H100.", "RPBE single point, with a search for lower electronic states, in the DFT code, 7 runs (111 to 112 atoms): 18 to 24 s each on one H100.", "r²SCAN vibrations in the DFT code (112 atoms): 172 s on one H100.", "search for forms and paths on a learned potential (111 atoms): 2,227 s on 16 vCPUs (AMD EPYC).", "r²SCAN single points on proposed structures in the DFT code, 7 runs (111 atoms): 20 to 30 s each on one H100.", "r²SCAN relaxation, 12 runs (111 atoms): 12 to 18 s each on one H100.", "r²SCAN climbing-image elastic band in the DFT code, 14 runs (111 atoms): 32 to 82 s each on one H100.", "r²SCAN single point, with a search for lower electronic states, in the DFT code, 8 runs (111 atoms): 35 to 104 s each on one H100.", "r²SCAN vibrations, for some of the atoms, in the DFT code, 8 runs (111 atoms): 223 to 320 s each on one H100.", "search for forms and paths on a learned potential (111 atoms): 1,784 s on 32 vCPUs (Intel Xeon).", "PBEsol single point, with a search for lower electronic states, in the DFT code, 19 runs (111 atoms): 245 to 1,134 s each on 16 vCPUs (AMD EPYC, Intel Xeon).", "RPBE single point, with a search for lower electronic states, in the DFT code, 19 runs (111 atoms): 268 to 2,602 s each on 16 vCPUs (AMD EPYC, Intel Xeon).", "r²SCAN single point, with a search for lower electronic states, in the DFT code, in which at least one calculation stopped for want of memory, 3 runs (111 atoms): 1,623 to 2,726 s each on 16 vCPUs (AMD EPYC, Intel Xeon).", "r²SCAN single point, with a search for lower electronic states, in the DFT code (111 atoms): 1,992 s on 32 vCPUs (AMD EPYC 9755).", "r²SCAN vibrations, for some of the atoms, in the DFT code, 3 runs (111 atoms): 10,252 to 23,457 s each on 16 vCPUs (AMD EPYC, Intel Xeon)."]}